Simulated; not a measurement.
{"formula": "NbMoO4", "space_group": "Cmmm", "property": "a calculation that gave no result", "of": {"calculation": "magnetocrystalline anisotropy", "settings": {"functional": "r2SCAN", "self-consistent": false}}, "method": {"name": "magnetocrystalline anisotropy, for the crystal as relaxed in r²SCAN+U (U = 2.7 eV on Mo)", "program": "dft"}, "notes": ["The remaining notes are on the crystal's structure and ground state.", "The gap in r²SCAN+U may be too narrow, but a U on Mo or W can also open a gap in a crystal that is really a metal.", "r²SCAN+U can choose the wrong magnetic order, or give one to a crystal that really has none."], "caution": "The crystal's structure or ground state is in some doubt; see the notes after the results.", "structure": {"cell": {"a": 6.738, "b": 6.817, "c": 3.126}, "sites": [["Nb", "2a", 0, 0, 0], ["Mo", "2c", 0.5, 0, 0.5], ["O", "4g", 0.2902, 0, 0], ["O", "4j", 0, 0.187, 0.5]], "relaxed_in": "r²SCAN+U (U = 2.7 eV on Mo)", "starting_structure": "a calculated one from the Materials Project"}, "ground_state": {"method": "r²SCAN+U", "program": "dft", "energy_above_hull_meV_per_atom": 0, "magnetic_order": "antiferromagnetic"}, "notes_on_the_results": {"notes": ["The anisotropy is not settled, since r²SCAN loses the gap that the crystal has in its ground state. The finest k-mesh has 256 points, with a smearing of 0.1 eV.", "The remaining notes are on the crystal's structure and ground state.", "A U works against bonds between atoms of Mo or W, and favours moments in their place: in our tests with r²SCAN, it removed the pairs of MoO₂'s measured structure, and took the real La₂Mo₂O₇ from 9 to 67 meV per atom above the hull. Here such atoms have moments and lie near enough to bond, so those moments, the structure and any gap may be false, and the crystal may seem more stable than it is."]}, "run_times": {"this_calculation": ["r²SCAN single point with force-theorem magnetic anisotropy, stopped by an error (12 atoms, 108 k-points, spin-polarised): 11 s on 16 vCPUs (AMD EPYC).", "r²SCAN single point, 2 runs (12 atoms, spin-polarised): 13 s (108 k-points) and 22 s (256 k-points) on 4 vCPUs (AMD EPYC).", "pymatgen, Ewald sums of magnetic dipoles: 1 s on 4 vCPUs (Intel Xeon).", "Together these used 5.3 vCPU-minutes."]}}